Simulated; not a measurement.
{"what": "The passage of one Mo atom through graphene with a single C vacancy.", "series": ["Metals through graphene with a single C vacancy (the metal changes)", "Mo through graphene with a single C vacancy, under biaxial tension (the strain changes)", "Mo through openings in graphene (the opening changes)"], "method": "Plane-wave PAW DFT in our DFT code, with a smooth cutoff about 450 eV, Gaussian smearing of 0.05 eV, a dipole correction and a search for lower electronic states at each minimum and top. Structures, and every value that names no other method, are from r²SCAN+rVV10 on a shifted 2×2 k-mesh, at its own lattice constant. The values of HSE06+rVV10, rev-vdW-DF2, RPBE are single points at those structures, and not their own minima or saddles. HSE06's rVV10 has our DFT code's own fitted damping. RPBE has no dispersion. Each value under energies includes the change that r²SCAN+rVV10 gave on a shifted 4×4 k-mesh. The periodic cell is neutral, with one guest, and the sheet free-standing, with no substrate, metal film or field. Energies are static, with no zero-point or thermal terms, and with collinear spin and no spin–orbit coupling.", "search": "The learned potential PET-MAD-S 1.6 proposed the structures: it dropped the atom on up to ten spots of each face (or of one, where they're alike) and put it at 16 random places in the sheet, all within 2.3 Å of the defect's middle, and relaxed 13 ways through, of which 1 had its minima relaxed in DFT. The minima and tops given here were then relaxed in r²SCAN+rVV10, with every atom free and the cell fixed, the tops by a climbing elastic band. The atom was also dropped into the widest channel in r²SCAN+rVV10 itself. The path is the lowest over all those hops, which may be joined through copies by symmetry. Hops that looked far lower than the highest weren't climbed. No path was tried on which the atom stays behind in place of one of the sheet's, so a lower route may exist.", "lab_check": "The barriers are unchecked, as we found no measured one for a metal's passage through a known opening. Against related measurements, mostly on supported sheets or bulk crystals, r²SCAN+rVV10 missed two of our marks. Taking a top under the free atom's energy plus 0.3 eV as passable, it gave 4 of 5 reported outcomes (3 of them inferred with DFT's help), but not the only one that was blocked, Au at bilayer silica. For K on graphene it gave a binding 46% (0.46 eV) stronger, and a height just over 7% lower, than those on graphite, against marks of 25% and 7%. It met our marks on 6 bond lengths in graphene's holes (1.2% off on average; 4 are EXAFS fits of N-doped carbon powders) and on adatoms' sites and magnetism (5 of 6 right, but not Co's site).", "known_errors": "The search can miss a lower path or minimum. A second one, with other random starts and twice the effort, moved 5 of 58 random cases' barriers by over 0.1 eV: one down by 0.4 eV (53%), and four up by 8 to 14%. Another learned potential led DFT to a barrier over 0.1 eV lower in 2 of 27 (by 4 to 5%), and to such a deeper minimum in 1 of 28 (by 7% of its binding). Cells about twice as large moved 10 barriers by 0.05 eV on average (1.5% of their mean, but 45% of the smallest), and their binding energies by up to 7%, though the cases that depend most on the k-mesh weren't among them. In 4 cases VASP, on the same structures, differed by up to 0.02 eV in the barrier (at most 8%) and up to 0.13 eV in the binding energy (29% of that one).", "definitions": "A minimum counts if the guest has pulled none of the sheet's atoms from its place and lies within 3.1 Å of the defect's axis, or else only where no other was found. A landing is the lowest such one that an atom dropped from that side relaxed into, which can lie within the sheet, or at which the proposed paths stopped at over 0.5 Å from the middle on that side, if the way from there has the same top. A barrier is the path's top over that landing, so it leaves out the energy to get away again afterwards. The binding energy is the free atom's and the empty sheet's, less that of the deepest minimum that counts, which needn't lie on the path. A height is over the sheet's middle plane, as that lies about the atom. The solid metal is bcc Mo.", "empty_sheet": {"cell": "C71", "unstrained_lattice_constant_A": 2.455, "faces_are_alike": true, "widest_straight_channel_radius_to_the_nuclei_A": 1.4, "buckling_A": 0.01, "cell_moment_muB": {"r²SCAN+rVV10": 2.0, "HSE06+rVV10": 2.0, "rev-vdW-DF2": 1.87, "RPBE": 1.96}, "work_function_of_the_upper_face_eV": 4.51, "about": "This is the lowest form that was found from starts near the plain cut. One whose atoms have hopped to other sites could be lower.", "largest_move_as_the_opening_relaxed_A": 0.2}, "free_atom_moment_muB": {"r²SCAN+rVV10": 6.0, "HSE06+rVV10": 6.0, "rev-vdW-DF2": 6.0, "RPBE": 6.0}, "outcome": "In r²SCAN+rVV10 the opening holds the atom 6.7 eV more tightly than the perfect sheet does, so getting away costs more than passing.", "energies": {"barrier_from_above_eV": {"r²SCAN+rVV10": 4.39, "HSE06+rVV10": 4.55, "rev-vdW-DF2": 4.24, "RPBE": 4.26}, "binding_energy_eV": {"r²SCAN+rVV10": 7.02, "HSE06+rVV10": 7.19, "rev-vdW-DF2": 7.6, "RPBE": 6.66}, "top_over_the_free_atom_eV": {"r²SCAN+rVV10": -2.63, "HSE06+rVV10": -2.65, "rev-vdW-DF2": -3.37, "RPBE": -2.41}, "deepest_minimum_over_the_solid_metal_eV": {"r²SCAN+rVV10": -1.03}, "top_over_the_solid_metal_eV": {"r²SCAN+rVV10": 3.36}, "deepest_minimum_over_an_adatom_on_the_perfect_sheet_eV": {"r²SCAN+rVV10": -6.72, "HSE06+rVV10": -6.93, "rev-vdW-DF2": -7.25, "RPBE": -6.84}, "top_over_an_adatom_on_the_perfect_sheet_eV": {"r²SCAN+rVV10": -2.33, "HSE06+rVV10": -2.38, "rev-vdW-DF2": -3.01, "RPBE": -2.58}}, "agreement": {"barrier_from_above": "The 4 functionals span 0.31 eV (7% of r²SCAN+rVV10's value), and agree on the sign.", "binding_energy": "The 4 functionals span 0.94 eV (13% of r²SCAN+rVV10's value), and agree on the sign.", "top_over_the_free_atom": "The 4 functionals span 0.96 eV (37% of r²SCAN+rVV10's value), and agree on the sign."}, "rates": {"about": "log₁₀ of the passages a second of an atom at the upper landing, by Arrhenius's law with an assumed, and not calculated, attempt frequency of 10¹³ per second. It leaves out getting away on the far side, and the atom's leaving by easier ways.", "at_100_C": {"r²SCAN+rVV10": -46.3, "HSE06+rVV10": -48.5, "rev-vdW-DF2": -44.3, "RPBE": -44.5, "spread_in_decades": 4.2}, "at_400_C": {"r²SCAN+rVV10": -19.9, "HSE06+rVV10": -21.1, "rev-vdW-DF2": -18.7, "RPBE": -18.9, "spread_in_decades": 2.3}}, "landing_from_above": {"height_A": 1.43, "nearest_neighbours_A": {"C": [1.95, 1.95, 1.95]}, "guest_hirshfeld_moment_muB": 1.76, "guest_bader_charge_e": 1.2, "largest_move_of_a_sheet_atom_A": 0.71, "cell_moment_muB": {"r²SCAN+rVV10": 2.0, "HSE06+rVV10": 2.0, "rev-vdW-DF2": 2.0, "RPBE": 2.0}, "work_function_of_the_upper_face_eV": 3.61}, "top_of_the_path": {"height_A": -0.4, "nearest_neighbours_A": {"C": [1.83, 1.83, 1.85]}, "guest_hirshfeld_moment_muB": 1.52, "guest_bader_charge_e": 1.34, "largest_move_of_a_sheet_atom_A": 1.4, "cell_moment_muB": {"r²SCAN+rVV10": 2.0, "HSE06+rVV10": 2.0, "rev-vdW-DF2": 2.0, "RPBE": 2.0}, "work_function_of_the_upper_face_eV": 4.32, "energy_of_bending_the_sheet_alone_eV": 3.47}, "path": {"about": "From above to below, in r²SCAN+rVV10, without the finer mesh. Energies count from the landing from above, and the images' include the smearing's entropy.", "steps": [{"minimum_eV": 0.0, "height_A": 1.43, "nearest_neighbours_A": {"C": [1.95, 1.95, 1.95]}}, {"hop": "climbed", "top_eV": 4.4, "images_height_A": [1.43, 1.34, 1.21, 0.87, -0.4, -1.43], "images_eV": [0.0, 0.36, 0.95, 2.14, 4.4, 0.0], "images_cell_moment_muB": [2.0, 2.0, 2.0, 2.0, 2.0, 2.0]}, {"minimum_eV": 0.0, "height_A": -1.43, "nearest_neighbours_A": {"C": [1.95, 1.95, 1.95]}}], "crosses_this_far_from_the_axis_A": 0.1}, "structures": {"about": "Cartesian positions in Å, from r²SCAN+rVV10, of the guest and of 24 of the sheet's atoms about its way.", "cell": [[14.728, 0.0, 0.0], [-7.364, 12.755, 0.0], [0.0, 0.0, 14.0]], "empty": ["C 1.19 -0.51 0.00", "C -1.14 1.99 0.00", "C 0.15 1.29 0.00", "C -1.18 3.46 0.00", "C 1.15 -1.98 0.00", "C 2.40 -2.75 0.00", "C 2.46 0.05 0.00", "C 3.68 -0.68 0.00", "C 1.28 2.10 0.00", "C 2.53 1.46 0.00", "C 0.02 4.21 0.00", "C 1.25 3.53 0.00", "C 3.66 -2.09 0.00", "C 3.73 2.15 0.00", "C -3.73 -0.74 0.00", "C -3.72 -2.15 0.00", "C -2.50 -2.86 0.00", "C -2.50 -0.04 0.00", "C -1.37 -0.79 0.00", "C -3.65 2.10 0.00", "C -2.43 1.38 0.00", "C 0.00 -4.21 0.00", "C -1.28 -2.15 0.00", "C -0.02 -2.79 0.00"], "landing_from_above": ["Mo 0.00 0.00 1.80", "C 1.35 -0.78 0.64", "C -1.24 2.17 0.32", "C 0.00 1.56 0.64", "C -1.24 3.56 0.07", "C 1.26 -2.16 0.32", "C 2.47 -2.85 0.07", "C 2.50 -0.01 0.32", "C 3.70 -0.71 0.07", "C 1.24 2.17 0.32", "C 2.47 1.42 0.27", "C 0.00 4.26 0.01", "C 1.24 3.56 0.07", "C 3.69 -2.13 0.01", "C 3.68 2.13 0.05", "C -3.70 -0.71 0.07", "C -3.69 -2.13 0.01", "C -2.47 -2.85 0.07", "C -2.50 -0.01 0.32", "C -1.35 -0.78 0.64", "C -3.68 2.13 0.05", "C -2.47 1.42 0.27", "C 0.00 -4.25 0.05", "C -1.26 -2.16 0.32", "C 0.00 -2.85 0.27"], "top_of_the_path": ["Mo 0.07 -0.04 -1.01", "C 1.65 -0.96 -1.24", "C -1.27 2.25 -0.49", "C 0.00 1.79 -0.92", "C -1.25 3.60 -0.11", "C 1.34 -2.24 -0.69", "C 2.49 -2.88 -0.18", "C 2.60 -0.04 -0.69", "C 3.74 -0.72 -0.18", "C 1.28 2.28 -0.60", "C 2.50 1.45 -0.56", "C 0.00 4.29 -0.02", "C 1.26 3.61 -0.17", "C 3.71 -2.14 -0.05", "C 3.68 2.13 -0.17", "C -3.75 -0.72 -0.11", "C -3.71 -2.14 -0.02", "C -2.50 -2.90 -0.17", "C -2.58 -0.02 -0.49", "C -1.55 -0.89 -0.92", "C -3.68 2.13 -0.05", "C -2.49 1.44 -0.39", "C 0.00 -4.25 -0.17", "C -1.33 -2.25 -0.60", "C -0.01 -2.88 -0.56"]}, "run_times": ["relaxation with r²SCAN+rVV10 in our DFT code (2 atoms): 4 s on 8 vCPUs (AMD EPYC).", "starting structures, relaxed by the learned potential PET-MAD-S 1.6 (71 atoms): 60 s on 4 vCPUs (AMD EPYC).", "r²SCAN+rVV10 relaxations in our DFT code, with searches for lower electronic states, 17 runs (71 to 72 atoms): 128 to 320 s each on 16 vCPUs (AMD EPYC).", "a search for resting places and paths, by the learned potential PET-MAD-S 1.6 (72 atoms): 569 s on 8 vCPUs (Intel Xeon).", "r²SCAN+rVV10 climbing elastic band in our DFT code, with a search for lower electronic states at its top (72 atoms): 797 s on 16 vCPUs (AMD EPYC).", "single points in our DFT code, with searches for lower electronic states, by r²SCAN+rVV10, rev-vdW-DF2, RPBE, 4 runs (1 to 72 atoms): 29 to 355 s each on 16 vCPUs (AMD EPYC).", "HSE06+rVV10 single point in our DFT code, started from r²SCAN+rVV10's, with searches for lower electronic states, 3 runs (1 to 72 atoms): 16 to 27 s each on one H200.", "single points in our DFT code, with searches for lower electronic states, by r²SCAN+rVV10 (71 atoms): 148 s on 16 vCPUs (AMD EPYC).", "HSE06+rVV10 single point in our DFT code, started from r²SCAN+rVV10's, with searches for lower electronic states (71 atoms): 23 s on one H100.", "r²SCAN+rVV10 relaxation of the solid metal in our DFT code (1 atoms): 9 s on 8 vCPUs (AMD EPYC)."]}